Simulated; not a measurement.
{"formula": "Zr3NbV8", "space_group": "R3m", "property": "plasma frequency and Fermi velocity", "method": {"name": "r²SCAN", "program": "The DFT code and BoltzTraP2 26.3.1", "known_error": "In our tests on 28 metals, its plasma frequencies missed the measured ones by 13% in the median and were mostly too high, most of all in the magnets Fe and FeSn, at 1.7 and 2.6 times the measured."}, "notes": ["BoltzTraP2 interpolated the bands from 826 irreducible k-points. The sums over the Fermi surface are at 300 K, without spin–orbit coupling. The plasma frequency is Drude's, unscreened. All electrons are taken to have one mean free path λ, which isn't calculated. Correlations that make electrons heavier are left out.", "These are the figures of the magnetic order that is given, and can change much with that order.", "The remaining notes are on the crystal's structure and ground state.", "r²SCAN can give a metal moments that are too large, or that the real one lacks, and can choose the wrong order."], "caution": "The crystal's structure or ground state is in some doubt; see the notes after the results.", "values": {"plasma_frequency_eV": 2.63, "rms_fermi_velocity_1e5_m_per_s": 1.67, "resistivity_times_mean_free_path_1e-16_ohm_m2": 13.4, "lowest_plasma_frequency_eV": 2.17, "highest_plasma_frequency_eV": 2.84, "resistivity_times_mean_free_path_along_best_axis_1e-16_ohm_m2": 11.9, "resistivity_times_mean_free_path_along_worst_axis_1e-16_ohm_m2": 17.6, "spin_polarisation_of_current_percent": 35}, "structure": {"cell": {"a": 5.184, "c": 25.502}, "sites": [["Zr", "3a", 0, 0, 0], ["Zr", "3a", 0, 0, 0.1252], ["Zr", "3a", 0, 0, 0.503], ["Nb", "3a", 0, 0, 0.626], ["V", "3a", 0, 0, 0.3135], ["V", "3a", 0, 0, 0.8141], ["V", "9b", 0.1652, 0.8348, 0.8992], ["V", "9b", 0.1686, 0.8314, 0.3944]], "relaxed_in": "r²SCAN", "starting_structure": "a calculated one from the Alexandria database"}, "ground_state": {"method": "r²SCAN", "program": "dft", "energy_above_hull_meV_per_atom": 64, "magnetic_order": "ferrimagnetic", "kind_of_order_is_decided_in_this_method": false}, "notes_on_the_results": {"notes": ["The plasma frequency is 2.84 eV in the ab plane and 2.17 along c, with a root mean square of 2.63.", "The resistivity times λ is 11.9 × 10⁻¹⁶ Ω m² in the ab plane and 17.6 along c, with a harmonic mean of 13.4.", "The mean plasma frequency is 2.16 eV for the majority spin and 1.50 eV for the minority spin, which add in squares. In these sums the two spins have 0.71 and 0.86 states per eV and atom, with root-mean-square velocities of 2.03 and 1.29 × 10⁵ m/s. With one relaxation time, the current's spin polarisation is 35%, in favour of the majority spin.", "The remaining notes are on the crystal's structure and ground state.", "The magnetic order is undecided, since the lowest states are too close to rank with confidence."]}, "run_times": {"this_property": ["r²SCAN single point with band energies, 8 runs (12 atoms, 512 k-points, spin-polarised): from 31 s (bands at 48 k-points) to 1.7 min (bands at 413 k-points) on 16 vCPUs (AMD EPYC), summing to 9.7 min.", "BoltzTraP2, band interpolation and Boltzmann transport, 4 runs (12 atoms, 26 bands): from 6 s (48 irreducible k-points) to 21 s (826 irreducible k-points) on 4 vCPUs (AMD EPYC), summing to 45 s.", "Together these used 2.6 vCPU-hours."]}}